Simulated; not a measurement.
{"formula": "CeCr4Al8", "space_group": "I4/mmm", "property": "Bader charges", "method": {"name": "r²SCAN, with Bader's analysis of the density", "program": "our DFT code", "known_error": "In our tests on over 100 crystals, our DFT code's and VASP's mean charges of an element differed by 0.01 e in the median, and by about 0.3 e at most, in perchlorates, where our DFT code's match a calculation with all the electrons."}, "notes": ["Sites are numbered by element in the order of the structure's list, and are given only where an element's atoms differ by 0.05 e or more.", "A Bader charge is not an oxidation state: in a salt it's usually smaller, and in an alloy it also counts how the atoms share the space.", "Our own script averages the atoms' charges, and gives any maximum of the density on a bond between two like atoms of a non-metal or metalloid to those atoms.", "Electrons between the atoms, as in an electride, count as an atom's unless the density has a maximum there.", "The remaining notes are on the crystal's structure and ground state.", "r²SCAN leaves the 4f electron of trivalent Ce at the Fermi level, which can make an insulator a metal. A partly filled 4f shell has several states in r²SCAN, and a calculation can end in one that is up to 0.1 eV per atom above the lowest. r²SCAN puts the magnetic metals Cr, Fe and Co too low in energy beside many of their compounds, so one that has been made can seem unstable, most of all where that element is among its competing phases.", "r²SCAN can give a metal moments that are too large, or that the real one lacks, and can choose the wrong order."], "caution": "The crystal's structure or ground state is in some doubt; see the notes after the results.", "values": {"mean_charges_e": {"Ce": 1.29, "Cr": -0.41, "Al": 0.04}, "charges_of_unlike_sites_e": {"Al1": 0.1, "Al2": -0.01}, "mean_basin_volumes_Å3": {"Ce": 21.1, "Cr": 16.5, "Al": 16.1}}, "structure": {"cell": {"a": 9.099, "c": 5.206}, "sites": [["Ce", "2a", 0, 0, 0], ["Cr", "8f", 0.25, 0.25, 0.25], ["Al", "8i", 0.3508, 0, 0], ["Al", "8j", 0.2739, 0.5, 0]], "relaxed_in": "r²SCAN", "starting_structure": "a calculated one from the Materials Project"}, "ground_state": {"method": "r²SCAN", "program": "our DFT code", "energy_above_hull_meV_per_atom": 5, "magnetic_order": "antiferromagnetic"}, "notes_on_the_results": {"notes": ["The remaining notes are on the crystal's structure and ground state.", "In its magnetic order, a distortion shifts atoms by up to 0.03 Å, which is averaged out in the structure that is given."]}, "run_times": {"this_property": ["Our DFT code, r²SCAN single point with Bader charges (26 atoms, 250 k-points, spin-polarised): 1.8 min on 16 vCPUs (AMD EPYC)."]}}